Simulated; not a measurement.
{"formula": "TiAgZnIn", "space_group": "P4mm", "property": "magnetic ground state among collinear orders", "method": {"name": "r²SCAN", "program": "dft", "known_error": "On metals with no moment on V to Ni or in an f shell in our tests, it told rightly whether a magnet has a net moment or is an antiferromagnet in 4 of 7, gave moments to 7 of 18 that have no magnetic order, and made weak magnets' moments several times too large. Its competing phases and elements may have used any of our builds. Put on one zero, their energies agreed within 0.13 meV per atom in nine of ten, but about one magnetic run in fifty ended in another state."}, "notes": ["The moments are spins alone, and a site's is that within a sphere whose radius is about 0.4 of its atom's shortest bond.", "r²SCAN can give a metal moments that are too large, or that the real one lacks, and can choose the wrong order."], "caution": "Some of these results are doubtful; see the notes after them.", "values": {"magnetic_order": "antiferromagnetic", "kind_of_order_is_decided_in_this_method": true, "net_moment_μB_per_formula_unit": 0.0, "site_moments_μB": {"Ti": [0.79, -0.79]}, "list_of_orders": [{"order": "spins opposed in 1/4 of the Ti–Ti pairs at 2.99 Å and all at 7.78 Å", "energy_meV_per_magnetic_atom": -2.7}, {"order": "the ground state's order (spins opposed in none of the Ti–Ti pairs at 2.99 Å and all at 7.78 Å)", "energy_meV_per_magnetic_atom": -2.3}, {"order": "parallel spins", "energy_meV_per_magnetic_atom": 0}, {"order": "spins opposed in none of the Ti–Ti pairs at 2.99 Å and half at 7.78 Å", "energy_meV_per_magnetic_atom": 0.3}, {"order": "spins opposed in all of the Ti–Ti pairs at 2.99 Å and all at 7.78 Å (0.5 μB on Ti)", "energy_meV_per_magnetic_atom": 27}]}, "structure": {"cell": {"a": 2.995, "c": 7.785}, "sites": [["Ti", "1a", 0, 0, 0], ["Ag", "1a", 0, 0, 0.4461], ["Zn", "1b", 0.5, 0.5, 0.2256], ["In", "1b", 0.5, 0.5, 0.7209]], "relaxed_in": "r²SCAN", "starting_structure": "a calculated one from the Alexandria database"}, "ground_state": {"method": "r²SCAN", "program": "dft", "energy_above_hull_meV_per_atom": 61}, "notes_on_the_results": {"notes": ["By their coarse meshes of k-points, the list's energies can be several meV off.", "Spins are parallel out to 6.70 Å, and opposed in all of the Ti–Ti pairs at 7.78 Å and in all at 8.34 Å. The spins form alternating (001) layers, 7.8 Å apart.", "This is the lowest state found from ten collinear starts. The list's distances and energies, per Ti, are from rougher runs with fewer k-points, on the structure relaxed from parallel spins. With the full k-points, and relaxed only where that promised a gain, this state lies 4.1 meV per Ti below parallel spins. Relaxing this order promised next to no gain, so its structure is the one to which the parallel start relaxed. The order that is lowest in the list ends 4.4 meV per Ti above this one. The list leaves out further states, from +4.9 up."]}}